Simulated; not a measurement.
{"formula": "Sr6Sb2ON", "space_group": "Fm-3m", "property": "Mössbauer parameters", "of": {"nucleus": "121Sb"}, "method": {"name": "r²SCAN+rVV10", "program": "dft", "known_error": "In our tests its isomer shifts missed 16 measured ones by 0.5 mm/s on average, and its quadrupole couplings missed 83 measured ones of various elements, three of them Sb's, by 10% in the median."}, "notes": ["The parameters are for atoms at rest. Velocities are for the γ ray of 37.13 keV.", "The isomer shift is against InSb, from the density at the nucleus by a straight line that is fitted to the measured shifts of 16 sites. In our tests that line put InSb itself at +0.47 mm/s, and not at zero. How well it ranks similar crystals hasn't been tested.", "The values leave out spin–orbit coupling."], "values": {"sites": {"Sb": {"isomer_shift_mm_per_s": 1.68, "quadrupole_coupling_mm_per_s": 0}}}, "structure": {"cell": {"a": 10.231}, "sites": [["Sr", "24e", 0.2517, 0, 0], ["Sb", "8c", 0.25, 0.25, 0.25], ["O", "4a", 0, 0, 0], ["N", "4b", 0.5, 0.5, 0.5]], "relaxed_in": "r²SCAN+rVV10", "starting_structure": "a calculated one from the Alexandria database"}, "ground_state": {"method": "r²SCAN+rVV10", "program": "dft", "energy_above_hull_meV_per_atom": 35, "magnetic_order": "none"}, "notes_on_the_results": {"notes": ["By Löwdin's projections, Sb's valence shell holds 1.43 s and 3.87 p electrons. These counts move charge from anions to cations, so they compare only between sites with like neighbours, and to about 0.03 electron. In a few test crystals an s electron was worth about −19 mm/s of shift, and a p electron +1."]}, "run_times": {"this_property": ["r²SCAN+rVV10 single point with electric field gradients (10 atoms, 12×12×12 k-mesh): 11 s on 16 vCPUs (AMD EPYC).", "r²SCAN+rVV10 single point with electric field gradients (10 atoms, 9×9×9 k-mesh): 17 s on 4 vCPUs (AMD EPYC).", "r²SCAN+rVV10 single point (10 atoms, 7×7×7 k-mesh): 19 s on 4 vCPUs (AMD EPYC).", "Together these used 5.3 vCPU-minutes."]}}